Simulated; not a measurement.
{"subject": "A step of wet etching: the Si–Si bond of SiF–Si under the dimer of a nine-atom cage cut from Si(100) and capped with H, attacked in water by HF₂⁻, with 3 further water molecules", "context": "The cluster is a free molecule that stands for one site of silicon, with no lattice to hold it. The etchant is met in buffered and dilute HF. Clusters and etchants are crossed systematically, so this needn't be a workable etch, and one step's rate isn't a film's etch rate.", "cluster_smiles": "F[Si:1]12[SiH2][SiH]3[SiH2][SiH]1[SiH2][SiH]([SiH2]3)[SiH2:2]2", "etchant_smiles": "[F-:3].F", "numbered_atoms": "1 is the centre, 2 leaves it, and 3 or an atom like it attacks. Protons on N, O, S and halogens are free to move, so the names are of the starting forms.", "total_charge": -1, "method": {"search": "A learned potential (OrbMol-v2), with a correction for the solvent that we fitted to DFT, searched at random for the complexes, intermediates and saddles, with protons passing directly or by way of the other molecules. It kept only paths on which the named etchant breaks the named bond, though a water may bind the centre too, and which leave the cluster's other bonds whole. So an attack by another of the molecules, on another bond or on a capping group may be faster. Most of that search ran on a quicker network that we taught to copy the potential, which then refined the lowest. All structures are closed shells, so no path by way of radicals, or of the solid's own electrons and holes, was searched.", "structures_and_vibrations": "B3LYP-D4 in PySCF, in a C-PCM continuum of water with SMD's radii (but at least 2 Å for metals), then converged the lowest candidates, followed each saddle downhill to both its ends by relaxations in short steps, and gave the vibrations, by differences of its forces. Its basis is def2-SVP on H to F, and def2-TZVP on heavier atoms without the main groups' f functions, with diffuse functions on N, chalcogens and halogens. Every structure, vibration and energy here is from DFT or beyond. ", "energies": "Final energies are single points by PySCF, in the def2-TZVPD basis with density fitting, in SMD's continuum of water at 25 °C, with SMD18's radii for Br and I and at least 2 Å for each metal. Elements past Kr have def2's scalar-relativistic core potentials, and there is no other relativity, no spin–orbit coupling and no counterpoise correction. The second continuum is C-PCM, with 1.2 times the van der Waals radii (1.32 Å for H, and at least 2.4 Å for metals) and no surface tensions. The values in a vacuum are on the same structures. There most ions with two or more negative charges don't bind their last electrons, which only the basis holds in. CCSD(T) is a composite estimate of its basis limit in a vacuum, with ωB97M-V's solvation energy added: Hartree–Fock in quadruple zeta, MP2's correlation extrapolated from triple and quadruple zeta (both by PySCF), and Psi4's DLPNO-CCSD(T) less its local MP2 in triple zeta, with its normal cut-offs, but for a tight one on pairs and looser ones on triples. The bases are jun-cc-pV(n+d)Z for H, B to F and Al to Cl, cc-pwCVnZ for the d block, and aug-cc-pwCVnZ less its highest diffuse shell for the heavier p block, with core potentials from Cu on. The d block's outer cores and the heavier p block's d shells are correlated, and other cores are frozen. On 14 small reactions of ours, the local approximation was 0.014 eV (0.6% of their mean size) from canonical CCSD(T) on average, and at most 0.04 eV (3%), and bound every complex a little too weakly.", "charges_and_bond_orders": "Charges, Wiberg's bond orders (both in intrinsic atomic orbitals) and frontier levels are ωB97M-V's in SMD. Atoms are numbered by their lines in that point's own structure, and angles are in degrees.", "free_energies": "A free energy adds to each method's energy the zero-point and thermal terms of a rigid rotor and harmonic oscillator, with Grimme's free-rotor entropy for soft modes, at 1 mol/L. Each state is the lowest arrangement that was found for it, with no symmetry number or entropy of conformers, so values are for one bond. Changes of conformer and of hydrogen bonds, the moves of protons away from an intermediate's centre or within the reactants' and products' complexes, and a metal's uptake of water are all taken to be fast.", "barriers_and_rates": "The barrier is the largest rise in free energy along the path, from the separate reactants, their complex, or any intermediate that is reached before that rise's top. B3LYP-D4, with estimated thermal terms, judges which minima off the path are so reached. But where such a minimum seemed deep enough to raise the barrier, and its way in lay within about 30 kJ/mol of that top, ωB97M-V at 25 °C settles it for all methods. Every method's barrier is along the path that is lowest by ωB97M-V, which needn't be its own lowest. Rates are Eyring's, with no tunnelling or recrossing. The continuum is that of pure water at 25 °C at every temperature, which is a rough stand-in for a hot or concentrated bath, and its own entropy is counted in the energy. Bringing molecules together costs a gas's entropy here, so a barrier from the separate reactants probably grows too fast with temperature, by roughly 15 kJ/mol in 100 K, and these rates give no reliable activation energy."}, "known_errors": "These calculations missed their check against measurements, in every method. On 31 measured rates of molecules in water, ωB97M-V's barriers are 13 kJ/mol (17%) off on average, which is over a hundredfold in rate. It orders 49 of 53 clearly different pairs of molecules' rates rightly, but its differences are about as far off as the measured ones are large. Against 19 etch rates of Si, Ge and their compounds, each taken as one site's barrier, it's 27 kJ/mol (30%) off, and orders only 16 of 21 clear pairs rightly, so it doesn't predict selectivities. Its 22 activation energies are 30 kJ/mol (51%) too low on average. No molecule tested an oxidation, fluoride's attack on Si, or any bond of Si or Ge but Si–O, and nothing tested HfO₂, ZrO₂, a low-k film or any III–V compound but AlN. For Si–Si and Si–H bonds, ωB97M-V's barriers are 4 kJ/mol (5%) off on average against five etch rates of silicon, in baths with no oxidant. In our own tests, three new searches in place of the one, with an earlier and less thorough way of following them up, moved 102 barriers by 4 kJ/mol (6%) on average, 13 of them by over 10, and by at most 26. Converging and vibrating the structures again in a triple-zeta basis on every atom moved 21 smaller cases' barriers by 1.2 kJ/mol (1.4%) on average, and by at most 4. The forces leave out the grid's response. Adding it, on a finer grid, moved 34 structures' free energies by 0.3 kJ/mol on average (0.4% of a typical barrier), and by at most 3.", "separate_reactants": {"about": "The zero of every level is the cluster alone at 1 mol/L, and the etchant together with its waters at 1 mol/L, each in the continuum. The etchant's waters are arranged as in a further search, for forms with fewer hydrogen bonds, whose softer vibrations lower the free energy. ", "cluster": {"centre": "Si2", "centre's_charge": 0.6, "centre's_neighbours": [{"atoms": "Si2–Si10", "group": "SiH₂(Si), which leaves", "length_ang": 2.354, "bond_order": 0.96, "charge": 0.2}, {"atoms": "Si2–F1", "group": "F", "length_ang": 1.648, "bond_order": 0.6, "charge": -0.58, "hydrogen_bonds_accepted": 0, "angle_from_the_leaving_atom": 113}, {"atoms": "Si2–Si3", "group": "SiH₂(Si)", "length_ang": 2.354, "bond_order": 0.96, "charge": 0.2, "angle_from_the_leaving_atom": 107}, {"atoms": "Si2–Si8", "group": "SiH(Si)(Si)", "length_ang": 2.38, "bond_order": 0.94, "charge": 0.01, "angle_from_the_leaving_atom": 106}], "highest_filled_eV": -8.915, "lowest_empty_eV": -0.143}, "etchant_with_its_waters": {"molecules": "HF₂⁻ + 3 H₂O", "highest_filled_eV": -11.33, "imaginary_modes_counted_as_real_per_cm": ["52i"]}}, "mechanism": "associative: the centre takes a new group, and the bond breaks afterwards", "lowest_path_found": [{"point": "the reactants' complex", "molecules": "Si₉H₁₃F + HF₂⁻ + 3 H₂O", "free_energy_at_25_C_kJ_per_mol": {"ωB97M-V": 37.1, "PBE0-D3(BJ)": 34.8, "r²SCAN-D4": 32.5, "LC-ωPBE-D3(BJ)": 39.2, "ωB97M-V in C-PCM": 37.4}, "energy_without_thermal_terms_by_ωB97M-V_kJ_per_mol": -25.0, "centre": "Si2", "centre's_charge": 0.58, "centre's_neighbours": [{"atoms": "Si2–Si10", "group": "SiH₂(Si), which leaves", "length_ang": 2.352, "bond_order": 0.96, "charge": 0.21}, {"atoms": "Si2–F1", "group": "F", "length_ang": 1.656, "bond_order": 0.59, "charge": -0.57, "hydrogen_bonds_accepted": 1, "angle_from_the_leaving_atom": 112}, {"atoms": "Si2–Si3", "group": "SiH₂(Si)", "length_ang": 2.35, "bond_order": 0.96, "charge": 0.21, "angle_from_the_leaving_atom": 108}, {"atoms": "Si2–Si6", "group": "SiH(Si)(Si)", "length_ang": 2.379, "bond_order": 0.94, "charge": 0.01, "angle_from_the_leaving_atom": 106}]}, {"point": "saddle 1", "what": "Between the two ends of its descents, Si2–F11 forms.", "unstable_mode_per_cm": "91i", "that_mode_mostly_changes": ["Si2–F11"], "free_energy_at_25_C_kJ_per_mol": {"ωB97M-V": 53.8, "PBE0-D3(BJ)": 58.7, "r²SCAN-D4": 49.2, "LC-ωPBE-D3(BJ)": 62.4, "ωB97M-V in C-PCM": 48.7}, "energy_without_thermal_terms_by_ωB97M-V_kJ_per_mol": -20.6, "centre": "Si2", "centre's_charge": 0.7, "centre's_neighbours": [{"atoms": "Si2–Si10", "group": "SiH₂(Si), which leaves", "length_ang": 2.348, "bond_order": 0.95, "charge": 0.2}, {"atoms": "Si2–F1", "group": "F", "length_ang": 1.652, "bond_order": 0.59, "charge": -0.59, "hydrogen_bonds_accepted": 0, "angle_from_the_leaving_atom": 121}, {"atoms": "Si2–Si3", "group": "SiH₂(Si)", "length_ang": 2.395, "bond_order": 0.89, "charge": 0.13, "angle_from_the_leaving_atom": 99}, {"atoms": "Si2–Si6", "group": "SiH(Si)(Si)", "length_ang": 2.364, "bond_order": 0.93, "charge": 0.03, "angle_from_the_leaving_atom": 110}, {"atoms": "Si2–F11", "group": "F", "length_ang": 2.267, "bond_order": 0.15, "charge": -0.67, "hydrogen_bonds_accepted": 2, "angle_from_the_leaving_atom": 81}]}, {"point": "intermediate 1", "what": "an adduct", "molecules": "Si₉H₁₃F₂⁻ + HF + 3 H₂O", "free_energy_at_25_C_kJ_per_mol": {"ωB97M-V": 37.7, "PBE0-D3(BJ)": 42.3, "r²SCAN-D4": 31.6, "LC-ωPBE-D3(BJ)": 51.4, "ωB97M-V in C-PCM": 38.2}, "energy_without_thermal_terms_by_ωB97M-V_kJ_per_mol": -36.5, "centre": "Si2", "centre's_charge": 0.8, "centre's_neighbours": [{"atoms": "Si2–Si10", "group": "SiH₂(Si), which leaves", "length_ang": 2.363, "bond_order": 0.92, "charge": 0.17}, {"atoms": "Si2–F1", "group": "F", "length_ang": 1.695, "bond_order": 0.53, "charge": -0.58, "hydrogen_bonds_accepted": 1, "angle_from_the_leaving_atom": 124}, {"atoms": "Si2–Si3", "group": "SiH₂(Si)", "length_ang": 2.45, "bond_order": 0.82, "charge": 0.08, "angle_from_the_leaving_atom": 94}, {"atoms": "Si2–Si6", "group": "SiH(Si)(Si)", "length_ang": 2.385, "bond_order": 0.9, "charge": -0.01, "angle_from_the_leaving_atom": 109}, {"atoms": "Si2–F12", "group": "F", "length_ang": 1.848, "bond_order": 0.35, "charge": -0.61, "hydrogen_bonds_accepted": 2, "angle_from_the_leaving_atom": 90}]}, {"point": "held point 1", "what": "No lower saddle was found for this part, in which Si2–Si10 breaks. In its place this is the structure relaxed with Si2–Si10 held apart, from which DFT falls to the bonded side when it's let go.", "force_left_on_that_bond_eV_per_ang": 0.0, "free_energy_at_25_C_kJ_per_mol": {"ωB97M-V": 64.7, "PBE0-D3(BJ)": 76.8, "r²SCAN-D4": 61.4, "LC-ωPBE-D3(BJ)": 94.2, "ωB97M-V in C-PCM": 60.9}, "energy_without_thermal_terms_by_ωB97M-V_kJ_per_mol": -0.2, "note": "By ωB97M-V, with the thermal terms, it lies under a neighbouring minimum, and so is no barrier from that side.", "centre": "Si2", "centre's_charge": 1.16, "centre's_neighbours": [{"atoms": "Si2–Si10", "group": "SiH₂(Si), which leaves", "length_ang": 3.82, "bond_order": 0.07, "charge": -0.33}, {"atoms": "Si2–F1", "group": "F", "length_ang": 1.623, "bond_order": 0.63, "charge": -0.57, "hydrogen_bonds_accepted": 0, "angle_from_the_leaving_atom": 69}, {"atoms": "Si2–Si3", "group": "SiH₂(Si)", "length_ang": 2.366, "bond_order": 0.93, "charge": 0.18, "angle_from_the_leaving_atom": 73}, {"atoms": "Si2–Si6", "group": "SiH(Si)(Si)", "length_ang": 2.357, "bond_order": 0.93, "charge": -0.04, "angle_from_the_leaving_atom": 91}, {"atoms": "Si2–F12", "group": "F", "length_ang": 1.645, "bond_order": 0.6, "charge": -0.59, "hydrogen_bonds_accepted": 0, "angle_from_the_leaving_atom": 164}]}, {"point": "intermediate 2", "what": "an intermediate with the bond broken and a new group on the centre", "molecules": "Si₉H₁₃F₂⁻ + HF + 3 H₂O", "free_energy_at_25_C_kJ_per_mol": {"ωB97M-V": 69.6, "PBE0-D3(BJ)": 77.8, "r²SCAN-D4": 67.3, "LC-ωPBE-D3(BJ)": 99.3, "ωB97M-V in C-PCM": 67.1}, "energy_without_thermal_terms_by_ωB97M-V_kJ_per_mol": 1.1, "centre": "Si2", "centre's_charge": 1.15, "centre's_neighbours": [{"atoms": "Si2–Si10", "group": "SiH₂(Si), which leaves", "length_ang": 3.839, "bond_order": 0.04, "charge": -0.26}, {"atoms": "Si2–F1", "group": "F", "length_ang": 1.65, "bond_order": 0.59, "charge": -0.6, "hydrogen_bonds_accepted": 0, "angle_from_the_leaving_atom": 172}, {"atoms": "Si2–Si3", "group": "SiH₂(Si)", "length_ang": 2.358, "bond_order": 0.93, "charge": 0.19, "angle_from_the_leaving_atom": 78}, {"atoms": "Si2–Si6", "group": "SiH(Si)(Si)", "length_ang": 2.36, "bond_order": 0.93, "charge": -0.03, "angle_from_the_leaving_atom": 85}, {"atoms": "Si2–F12", "group": "F", "length_ang": 1.635, "bond_order": 0.61, "charge": -0.56, "hydrogen_bonds_accepted": 1, "angle_from_the_leaving_atom": 73}]}, {"point": "held point 2", "what": "No lower saddle was found for this part, in which Si2–F11 forms and H32 moves from F11 to O13. In its place this is the structure relaxed with Si2–F11 held apart, from which DFT falls to the bonded side when it's let go.", "force_left_on_that_bond_eV_per_ang": 0.13, "free_energy_at_25_C_kJ_per_mol": {"ωB97M-V": 75.1, "PBE0-D3(BJ)": 91.1, "r²SCAN-D4": 76.4, "LC-ωPBE-D3(BJ)": 111.7, "ωB97M-V in C-PCM": 71.4}, "energy_without_thermal_terms_by_ωB97M-V_kJ_per_mol": 12.3, "centre": "Si2", "centre's_charge": 1.19, "centre's_neighbours": [{"atoms": "Si2–Si10", "group": "SiH₂(Si), which leaves", "length_ang": 7.019, "bond_order": 0, "charge": -0.32}, {"atoms": "Si2–F1", "group": "F", "length_ang": 1.633, "bond_order": 0.62, "charge": -0.58, "hydrogen_bonds_accepted": 0, "angle_from_the_leaving_atom": 165}, {"atoms": "Si2–Si3", "group": "SiH₂(Si)", "length_ang": 2.363, "bond_order": 0.93, "charge": 0.18, "angle_from_the_leaving_atom": 80}, {"atoms": "Si2–Si6", "group": "SiH(Si)(Si)", "length_ang": 2.349, "bond_order": 0.94, "charge": -0.04, "angle_from_the_leaving_atom": 55}, {"atoms": "Si2–F11", "group": "FH", "length_ang": 3.676, "bond_order": 0, "charge": -0.58, "hydrogen_bonds_accepted": 0, "angle_from_the_leaving_atom": 31}, {"atoms": "Si2–F12", "group": "F", "length_ang": 1.637, "bond_order": 0.61, "charge": -0.57, "hydrogen_bonds_accepted": 1, "angle_from_the_leaving_atom": 84}]}, {"point": "intermediate 3", "what": "an intermediate with the bond broken and a new group on the centre", "molecules": "Si₉H₁₃F₃²⁻ + H₃O⁺ + 2 H₂O", "free_energy_at_25_C_kJ_per_mol": {"ωB97M-V": 54.3, "PBE0-D3(BJ)": 73.3, "r²SCAN-D4": 53.3, "LC-ωPBE-D3(BJ)": 88.5, "ωB97M-V in C-PCM": 57.5}, "energy_without_thermal_terms_by_ωB97M-V_kJ_per_mol": -19.9, "centre": "Si2", "centre's_charge": 1.23, "centre's_neighbours": [{"atoms": "Si2–Si10", "group": "SiH₂(Si), which leaves", "length_ang": 6.631, "bond_order": 0, "charge": -0.32}, {"atoms": "Si2–F1", "group": "F", "length_ang": 1.72, "bond_order": 0.49, "charge": -0.65, "hydrogen_bonds_accepted": 0, "angle_from_the_leaving_atom": 158}, {"atoms": "Si2–Si3", "group": "SiH₂(Si)", "length_ang": 2.348, "bond_order": 0.92, "charge": 0.16, "angle_from_the_leaving_atom": 93}, {"atoms": "Si2–Si6", "group": "SiH(Si)(Si)", "length_ang": 2.35, "bond_order": 0.91, "charge": -0.03, "angle_from_the_leaving_atom": 62}, {"atoms": "Si2–F11", "group": "F", "length_ang": 1.856, "bond_order": 0.36, "charge": -0.61, "hydrogen_bonds_accepted": 1, "angle_from_the_leaving_atom": 26}, {"atoms": "Si2–F12", "group": "F", "length_ang": 1.667, "bond_order": 0.58, "charge": -0.58, "hydrogen_bonds_accepted": 1, "angle_from_the_leaving_atom": 100}]}, {"point": "saddle 2", "what": "Between the two ends of its descents, H31 moves from O13 to O15 and H34 moves from O15 to Si10.", "unstable_mode_per_cm": "657i", "that_mode_mostly_changes": ["O13–H31", "O15–H31"], "free_energy_at_25_C_kJ_per_mol": {"ωB97M-V": 50.7, "PBE0-D3(BJ)": 66.6, "r²SCAN-D4": 43.8, "LC-ωPBE-D3(BJ)": 81.6, "ωB97M-V in C-PCM": 51.0}, "energy_without_thermal_terms_by_ωB97M-V_kJ_per_mol": -12.5, "note": "By ωB97M-V, with the thermal terms, it lies under a neighbouring minimum, and so is no barrier from that side.", "centre": "Si2", "centre's_charge": 1.24, "centre's_neighbours": [{"atoms": "Si2–Si10", "group": "SiH₂(Si), which leaves", "length_ang": 6.35, "bond_order": 0, "charge": -0.26}, {"atoms": "Si2–F1", "group": "F", "length_ang": 1.724, "bond_order": 0.48, "charge": -0.65, "hydrogen_bonds_accepted": 0, "angle_from_the_leaving_atom": 162}, {"atoms": "Si2–Si3", "group": "SiH₂(Si)", "length_ang": 2.348, "bond_order": 0.91, "charge": 0.15, "angle_from_the_leaving_atom": 94}, {"atoms": "Si2–Si6", "group": "SiH(Si)(Si)", "length_ang": 2.352, "bond_order": 0.9, "charge": -0.03, "angle_from_the_leaving_atom": 67}, {"atoms": "Si2–F11", "group": "F", "length_ang": 1.828, "bond_order": 0.38, "charge": -0.62, "hydrogen_bonds_accepted": 1, "angle_from_the_leaving_atom": 20}, {"atoms": "Si2–F12", "group": "F", "length_ang": 1.671, "bond_order": 0.57, "charge": -0.57, "hydrogen_bonds_accepted": 1, "angle_from_the_leaving_atom": 97}], "other_changing_bonds": [{"atoms": "O13–H31", "length_ang": 1.231, "bond_order": 0.4}, {"atoms": "O15–H31", "length_ang": 1.189, "bond_order": 0.44}, {"atoms": "O15–H34", "length_ang": 1.067, "bond_order": 0.6}], "other_imaginary_modes_counted_as_real_per_cm": ["14i"]}, {"point": "the products' complex", "molecules": "Si₉H₁₄F₃⁻ + 3 H₂O", "free_energy_at_25_C_kJ_per_mol": {"ωB97M-V": -96.0, "PBE0-D3(BJ)": -56.0, "r²SCAN-D4": -84.6, "LC-ωPBE-D3(BJ)": -70.1, "ωB97M-V in C-PCM": -96.4}, "energy_without_thermal_terms_by_ωB97M-V_kJ_per_mol": -168.0, "centre": "Si2", "centre's_charge": 1.23, "centre's_neighbours": [{"atoms": "Si2–Si10", "group": "SiH₃(Si), which leaves", "length_ang": 4.647, "bond_order": 0, "charge": 0.42}, {"atoms": "Si2–F1", "group": "F", "length_ang": 1.656, "bond_order": 0.59, "charge": -0.59, "hydrogen_bonds_accepted": 0}, {"atoms": "Si2–Si3", "group": "SiH₂(Si)", "length_ang": 2.355, "bond_order": 0.91, "charge": 0.14}, {"atoms": "Si2–Si6", "group": "SiH(Si)(Si)", "length_ang": 2.353, "bond_order": 0.9, "charge": -0.02}, {"atoms": "Si2–F11", "group": "F", "length_ang": 1.763, "bond_order": 0.44, "charge": -0.62, "hydrogen_bonds_accepted": 1}, {"atoms": "Si2–F12", "group": "F", "length_ang": 1.785, "bond_order": 0.42, "charge": -0.63, "hydrogen_bonds_accepted": 1}]}], "barrier": {"at_25_C_kJ_per_mol": {"ωB97M-V": 75.1, "PBE0-D3(BJ)": 91.1, "r²SCAN-D4": 76.4, "LC-ωPBE-D3(BJ)": 111.7, "ωB97M-V in C-PCM": 71.4}, "range_over_the_methods_kJ_per_mol": 40.3, "that_range_as_percent_of_ωB97M-V's_barrier": 54, "by_ωB97M-V_it_runs": "from the separate reactants to held point 2", "its_parts_by_ωB97M-V_kJ_per_mol": {"energy_in_a_vacuum": -60.0, "the_continuum": 72.3, "zero_point_energy": 3.8, "thermal_enthalpy": -1.4, "minus_T_times_entropy": 60.4}, "the_same_rise_by_the_structures'_B3LYP-D4_kJ_per_mol": 104.9}, "rates": [{"celsius": 25, "barrier_by_ωB97M-V_kJ_per_mol": 75.1, "log10_of_the_rate_per_second_with_1_mol_per_L_of_etchant": {"ωB97M-V": -0.4, "PBE0-D3(BJ)": -3.2, "r²SCAN-D4": -0.6, "LC-ωPBE-D3(BJ)": -6.8, "ωB97M-V in C-PCM": 0.3}, "log10_of_the_dilute_rate_constant_from_the_separate_reactants_by_ωB97M-V_L_per_mol_s": -0.4}, {"celsius": 80, "barrier_by_ωB97M-V_kJ_per_mol": 86.2, "log10_of_the_rate_per_second_with_1_mol_per_L_of_etchant": {"ωB97M-V": 0.1, "PBE0-D3(BJ)": -2.3, "r²SCAN-D4": -0.1, "LC-ωPBE-D3(BJ)": -5.3, "ωB97M-V in C-PCM": 0.7}}], "another_path": {"mechanism": "associative: the centre takes a new group, and the bond breaks afterwards", "points": ["the reactants' complex", "saddle 1", "intermediate 1", "held point 1", "intermediate 2", {"point": "saddle 3", "what": "Between the two ends of its descents, H31 moves from F11 to O13 and H33 moves from O13 to Si10.", "unstable_mode_per_cm": "916i", "that_mode_mostly_changes": ["O13–H33", "Si10–H33"], "free_energy_at_25_C_kJ_per_mol": {"ωB97M-V": 79.9, "PBE0-D3(BJ)": 88.8, "r²SCAN-D4": 64.0, "LC-ωPBE-D3(BJ)": 102.6, "ωB97M-V in C-PCM": 76.6}, "energy_without_thermal_terms_by_ωB97M-V_kJ_per_mol": 18.3, "centre": "Si2", "centre's_charge": 1.19, "centre's_neighbours": [{"atoms": "Si2–Si10", "group": "SiH₂(Si), which leaves", "length_ang": 4.253, "bond_order": 0, "charge": -0.15}, {"atoms": "Si2–F1", "group": "F", "length_ang": 1.623, "bond_order": 0.63, "charge": -0.57, "hydrogen_bonds_accepted": 0, "angle_from_the_leaving_atom": 56}, {"atoms": "Si2–Si3", "group": "SiH₂(Si)", "length_ang": 2.365, "bond_order": 0.93, "charge": 0.2, "angle_from_the_leaving_atom": 73}, {"atoms": "Si2–Si6", "group": "SiH(Si)(Si)", "length_ang": 2.355, "bond_order": 0.92, "charge": -0.04, "angle_from_the_leaving_atom": 94}, {"atoms": "Si2–F12", "group": "F", "length_ang": 1.632, "bond_order": 0.62, "charge": -0.58, "hydrogen_bonds_accepted": 0, "angle_from_the_leaving_atom": 154}], "other_changing_bonds": [{"atoms": "Si10–H33", "length_ang": 1.91, "bond_order": 0.46}, {"atoms": "F11–H31", "length_ang": 1.381, "bond_order": 0.23}, {"atoms": "O13–H31", "length_ang": 1.055, "bond_order": 0.61}, {"atoms": "O13–H33", "length_ang": 1.183, "bond_order": 0.46}]}, "the products' complex"], "barrier_at_25_C_kJ_per_mol": {"ωB97M-V": 79.9, "PBE0-D3(BJ)": 88.8, "r²SCAN-D4": 67.3, "LC-ωPBE-D3(BJ)": 102.6, "ωB97M-V in C-PCM": 76.6}}, "net_reaction": {"about": "That bond's reaction with the neutral reagent, between separate molecules in the continuum with no explicit water, each at 1 mol/L but for water, which is pure. Against eight measured equilibria, ωB97M-V's net reactions are 28 kJ/mol (109%) too favourable for the four in which HF replaces a borate's OH, and 6 (47%) off on average for the rest. Against the NBS tables (Wagman et al., J. Phys. Chem. Ref. Data 11, Suppl. 2, 1982), ωB97M-V in SMD hydrates a lone HF 14 kJ/mol (43%) too weakly, and a water 4 kJ/mol (16%) too strongly, which by itself makes the side with HF too high.", "smiles": "F + F[Si]12[SiH2][SiH]3[SiH2][SiH]([SiH2][SiH]1[SiH2]3)[SiH2]2 >> F[Si]1(F)[SiH2][SiH]2[SiH2][SiH]([SiH3])[SiH2][SiH]1[SiH2]2", "free_energy_at_25_C_kJ_per_mol": {"ωB97M-V": -106.0, "PBE0-D3(BJ)": -83.6, "r²SCAN-D4": -103.0, "LC-ωPBE-D3(BJ)": -91.3, "CCSD(T)": -97.1, "ωB97M-V in C-PCM": -106.4}, "energy_without_thermal_terms_by_ωB97M-V_kJ_per_mol": -135.0}, "starts_in_the_search": 8361, "doubts": ["Some of these results are doubtful; see the notes after them."], "series": ["A bond under the dimer of a nine-atom cage cut from Si(100) and capped with H, in which what changes is the centre's groups", "Si–Si bonds of a centre with F in cages cut from silicon, in which what changes is the site", "SiF–Si under the dimer of a nine-atom cage cut from Si(100) and capped with H with each etchant"], "structures_ang": {"the separate cluster": ["F -3.486 -0.109 1.124", "Si -1.876 0.014 0.792", "Si -1.090 2.230 0.892", "Si 0.781 2.036 -0.520", "Si 2.333 0.536 0.418", "Si 1.352 -1.550 0.894", "Si 0.312 -2.392 -1.038", "Si -1.350 -0.764 -1.395", "Si -0.238 1.053 -2.395", "Si -0.539 -1.249 2.261", "H -2.074 3.180 0.304", "H -0.768 2.658 2.279", "H 1.432 3.346 -0.802", "H 3.463 0.340 -0.533", "H 2.888 1.119 1.672", "H 2.357 -2.471 1.492", "H 1.226 -2.518 -2.205", "H -0.282 -3.726 -0.752", "H -2.542 -1.249 -2.143", "H -1.198 2.011 -3.009", "H 0.725 0.611 -3.438", "H -0.264 -0.537 3.537", "H -1.161 -2.568 2.563"], "the reactants' complex": ["F 1.245 2.019 -1.538", "Si 0.225 0.716 -1.460", "Si 1.045 -1.002 -0.082", "Si -0.991 -2.061 0.433", "Si -2.236 -0.220 1.195", "Si -1.902 1.302 -0.570", "Si -3.411 0.619 -2.242", "Si -2.267 -1.220 -3.151", "Si -1.992 -2.898 -1.525", "Si -0.186 -0.212 -3.582", "F 0.625 2.451 2.579", "F 0.994 0.760 4.067", "O 2.645 2.836 0.888", "O 4.524 0.904 1.654", "O 3.201 -0.648 3.605", "H 1.658 -0.459 1.156", "H 2.028 -1.872 -0.780", "H -0.840 -3.148 1.439", "H -1.687 0.283 2.482", "H -3.680 -0.526 1.380", "H -2.002 2.736 -0.188", "H -3.587 1.665 -3.286", "H -4.746 0.276 -1.681", "H -2.903 -1.781 -4.375", "H -1.152 -3.992 -2.089", "H -3.323 -3.474 -1.184", "H -0.332 0.851 -4.613", "H 0.880 -1.159 -4.002", "H 4.060 0.356 2.325", "H 1.882 2.701 1.500", "H 2.287 2.641 0.006", "H 2.918 -1.467 3.172", "H 3.856 1.569 1.370", "H 2.362 -0.153 3.778", "H 0.804 1.605 3.319"], "saddle 1": ["F 0.182 1.724 -2.414", "Si 0.540 0.488 -1.378", "Si 2.582 -0.306 -2.344", "Si 2.669 -2.522 -1.559", "Si 0.543 -3.207 -2.285", "Si -0.780 -1.473 -1.404", "Si -0.988 -2.034 0.871", "Si 1.046 -1.235 1.729", "Si 2.742 -2.571 0.791", "Si 1.303 0.915 0.802", "F -1.399 1.240 -0.476", "F -4.709 0.662 1.980", "O -2.411 1.383 1.899", "O -1.347 3.861 -0.512", "O -2.038 4.093 2.115", "H 2.553 -0.378 -3.838", "H 3.803 0.471 -1.978", "H 3.785 -3.343 -2.113", "H 0.521 -3.242 -3.776", "H 0.131 -4.552 -1.795", "H -2.087 -1.306 -2.096", "H -2.164 -1.400 1.521", "H -1.105 -3.507 1.062", "H 1.138 -1.268 3.218", "H 2.599 -3.977 1.267", "H 4.072 -2.083 1.255", "H 0.568 1.953 1.566", "H 2.749 1.281 0.816", "H -3.736 0.975 1.935", "H -2.021 1.268 0.986", "H -2.335 2.354 2.079", "H -1.334 2.867 -0.557", "H -0.437 4.133 -0.703", "H -2.855 4.610 2.178", "H -1.781 4.128 1.158"], "intermediate 1": ["F 1.531 1.594 -0.458", "Si 0.493 0.330 -0.013", "Si 2.424 -0.927 0.818", "Si 1.778 -3.188 0.803", "Si 0.997 -3.285 -1.406", "Si -0.346 -1.360 -1.472", "Si -2.334 -1.974 -0.373", "Si -1.686 -1.899 1.882", "Si -0.040 -3.535 2.246", "Si -0.679 0.226 2.036", "F 0.846 4.911 -2.680", "F -0.825 1.422 -0.710", "O -1.523 3.815 0.346", "O -0.562 2.504 -3.252", "O 1.035 4.312 -0.357", "H 3.617 -0.855 -0.088", "H 2.940 -0.535 2.169", "H 2.851 -4.186 1.090", "H 0.234 -4.519 -1.746", "H 2.146 -3.195 -2.353", "H -0.622 -0.876 -2.855", "H -3.413 -0.975 -0.621", "H -2.857 -3.310 -0.780", "H -2.818 -2.088 2.836", "H -0.620 -4.894 2.040", "H 0.416 -3.466 3.664", "H -1.738 1.261 2.217", "H 0.214 0.294 3.228", "H -1.403 2.894 0.023", "H -1.700 3.725 1.295", "H 0.102 4.255 -0.016", "H -0.087 3.345 -3.120", "H -0.643 2.124 -2.355", "H 0.939 4.675 -1.682", "H 1.334 3.379 -0.353"], "held point 1": ["F 1.007 1.201 1.216", "Si 0.217 -0.208 1.370", "Si -1.961 -0.495 0.492", "Si -1.822 -2.661 -0.435", "Si -0.191 -3.710 0.897", "Si 1.530 -2.107 0.893", "Si 2.492 -2.106 -1.245", "Si 0.928 -1.363 -2.825", "Si -0.996 -2.691 -2.631", "Si 0.370 0.868 -2.292", "F -1.936 2.528 1.832", "F 0.005 -0.244 3.001", "O -0.895 3.192 -0.211", "O 0.094 3.558 3.376", "O 1.161 4.467 0.991", "H -2.481 0.535 -0.432", "H -2.872 -0.580 1.672", "H -3.142 -3.350 -0.345", "H 0.253 -5.009 0.321", "H -0.685 -3.959 2.280", "H 2.523 -2.311 1.987", "H 3.011 -3.484 -1.490", "H 3.679 -1.201 -1.230", "H 1.518 -1.690 -4.167", "H -0.773 -4.121 -3.002", "H -2.056 -2.178 -3.549", "H -0.473 1.126 -3.537", "H 1.668 1.487 -2.801", "H -0.666 3.113 2.944", "H -0.098 3.696 0.110", "H -1.500 2.796 0.914", "H 0.628 2.838 3.745", "H -0.532 2.407 -0.713", "H 0.864 4.219 1.901", "H 1.128 5.435 0.965"], "intermediate 2": ["F 1.503 -1.995 2.490", "Si 0.959 -1.330 1.082", "Si 2.747 -1.603 -0.432", "Si 3.613 0.592 -0.495", "Si 3.001 1.446 1.613", "Si 0.701 0.931 1.709", "Si -0.322 2.468 0.260", "Si 0.291 1.941 -1.939", "Si 2.630 1.991 -2.108", "Si -0.628 -0.214 -2.232", "F -4.263 -2.821 -0.769", "F -0.368 -2.258 0.863", "O -3.072 -2.815 1.746", "O -3.722 -0.507 -1.039", "O -3.192 -0.058 1.586", "H 3.764 -2.493 0.201", "H 2.371 -2.182 -1.743", "H 5.094 0.546 -0.667", "H 3.753 0.771 2.708", "H 3.246 2.910 1.713", "H 0.178 0.979 3.104", "H 0.109 3.815 0.737", "H -1.803 2.413 0.416", "H -0.249 3.025 -2.821", "H 3.039 1.514 -3.462", "H 3.251 3.339 -1.932", "H 0.309 -0.716 -3.320", "H 0.214 -0.711 -1.051", "H -2.841 -0.430 -1.515", "H -2.123 -2.857 1.542", "H -3.511 -2.961 0.881", "H -3.538 -0.216 -0.105", "H -4.028 -1.810 -0.922", "H -3.199 -1.024 1.792", "H -3.914 0.323 2.108"], "held point 2": ["F -0.195 -0.300 4.685", "Si 0.104 -0.184 3.084", "Si 1.479 -1.989 2.425", "Si 0.090 -3.160 0.923", "Si -2.078 -2.595 1.659", "Si -1.921 -0.259 1.896", "Si -1.700 0.724 -0.238", "Si -1.207 -0.774 -1.977", "Si 0.265 -2.485 -1.327", "Si -0.449 0.424 -3.887", "F 1.736 0.125 -0.195", "F 0.863 1.263 2.989", "O 2.239 2.477 -0.486", "O 0.760 3.726 1.467", "O 1.391 3.072 -2.980", "H 1.704 -2.822 3.641", "H 2.795 -1.568 1.888", "H 0.344 -4.623 1.063", "H -3.124 -2.986 0.677", "H -2.398 -3.238 2.964", "H -3.011 0.341 2.716", "H -3.041 1.326 -0.514", "H -0.753 1.865 -0.151", "H -2.502 -1.536 -2.079", "H -0.137 -3.699 -2.106", "H 1.687 -2.234 -1.684", "H -0.227 -0.794 -4.780", "H -1.838 0.781 -4.409", "H 0.676 2.969 2.072", "H -0.138 3.859 1.122", "H 1.927 2.740 -1.393", "H 1.935 1.113 -0.312", "H 1.697 2.992 0.162", "H 0.903 2.260 -3.314", "H 2.128 3.186 -3.601"], "intermediate 3": ["F 0.034 -0.204 4.240", "Si 0.433 -0.052 2.574", "Si 1.577 -2.092 2.372", "Si 0.130 -3.137 0.833", "Si -1.994 -2.492 1.610", "Si -1.785 -0.153 1.805", "Si -1.962 0.741 -0.353", "Si -1.287 -0.757 -2.036", "Si 0.429 -2.187 -1.308", "Si -0.602 0.452 -3.956", "F 0.966 0.170 0.810", "F 1.165 1.415 2.875", "O 1.999 2.198 -0.298", "O 0.823 3.774 1.368", "O 1.565 2.603 -2.743", "H 1.680 -2.882 3.633", "H 2.949 -1.961 1.804", "H 0.287 -4.621 0.782", "H -3.096 -2.918 0.702", "H -2.265 -3.103 2.945", "H -2.786 0.386 2.774", "H -3.388 1.114 -0.614", "H -1.197 2.020 -0.432", "H -2.459 -1.697 -2.133", "H 0.482 -3.327 -2.278", "H 1.769 -1.539 -1.394", "H -0.433 -0.724 -4.911", "H -1.984 0.895 -4.423", "H 0.787 3.094 2.068", "H -0.103 3.931 1.122", "H 1.788 2.332 -1.315", "H 1.609 1.335 0.045", "H 1.539 2.919 0.260", "H 0.933 1.940 -3.184", "H 2.395 2.528 -3.242"], "saddle 2": ["F -0.362 -0.062 4.209", "Si 0.000 0.113 2.532", "Si 1.482 -1.702 2.388", "Si 0.252 -3.022 0.874", "Si -1.969 -2.745 1.596", "Si -2.172 -0.405 1.792", "Si -2.481 0.436 -0.371", "Si -1.408 -0.820 -2.046", "Si 0.435 -2.055 -1.271", "Si -0.682 0.641 -3.759", "F 0.431 0.392 0.778", "F 0.493 1.685 2.811", "O 2.245 1.814 -0.437", "O 2.014 3.631 1.507", "O 1.599 2.553 -2.648", "H 1.722 -2.426 3.669", "H 2.810 -1.351 1.807", "H 0.668 -4.456 0.848", "H -2.954 -3.343 0.650", "H -2.174 -3.404 2.919", "H -3.264 -0.053 2.748", "H -3.942 0.471 -0.694", "H -2.030 1.858 -0.422", "H -2.413 -1.884 -2.393", "H 0.641 -3.178 -2.240", "H 1.686 -1.247 -1.340", "H -0.401 -0.369 -4.861", "H -2.031 1.145 -4.245", "H 1.430 3.051 2.035", "H 1.467 4.398 1.279", "H 1.907 2.180 -1.563", "H 1.571 1.192 -0.057", "H 2.233 2.585 0.199", "H 0.833 1.927 -3.049", "H 2.364 2.451 -3.242"], "the products' complex": ["F 1.662 0.853 -2.254", "Si 0.958 0.824 -0.755", "Si 1.247 -0.838 0.888", "Si -0.037 0.057 2.658", "Si -0.040 2.388 2.338", "Si -0.405 2.577 0.022", "Si -2.664 2.112 -0.375", "Si -3.284 -0.006 0.444", "Si -2.294 -0.564 2.504", "Si -2.889 -1.765 -1.061", "F -0.392 -0.059 -1.467", "F 2.408 1.662 -0.139", "O 0.783 -2.258 -2.857", "O 4.592 0.193 -0.911", "O 3.404 -2.142 -1.843", "H 0.745 -2.193 0.534", "H 2.653 -0.976 1.361", "H 0.471 -0.337 4.005", "H 1.269 2.992 2.717", "H -1.093 3.043 3.164", "H -0.021 3.928 -0.480", "H -2.980 2.165 -1.831", "H -3.532 3.127 0.291", "H -4.761 0.026 0.675", "H -2.454 -2.032 2.716", "H -3.042 0.117 3.600", "H -4.025 -2.725 -0.947", "H -2.831 -1.316 -2.475", "H 3.880 0.807 -0.632", "H -1.653 -2.513 -0.728", "H 0.288 -1.542 -2.421", "H 1.692 -2.186 -2.490", "H 5.049 0.650 -1.634", "H 3.484 -2.763 -1.103", "H 3.811 -1.305 -1.512"], "saddle 3": ["F 1.043 1.024 1.110", "Si 0.186 -0.282 1.554", "Si -1.982 -0.542 0.646", "Si -1.870 -2.687 -0.332", "Si -0.235 -3.830 0.915", "Si 1.456 -2.209 1.083", "Si 2.410 -1.898 -1.039", "Si 0.853 -1.123 -2.622", "Si -1.048 -2.501 -2.521", "Si 0.340 1.185 -2.435", "F -1.636 2.099 1.841", "F 0.060 -0.118 3.173", "O -0.902 3.016 -0.290", "O 0.104 3.454 3.188", "O 1.114 4.409 0.832", "H -2.395 0.466 -0.353", "H -2.941 -0.575 1.782", "H -3.186 -3.390 -0.310", "H 0.239 -5.067 0.236", "H -0.738 -4.206 2.265", "H 2.472 -2.486 2.136", "H 3.002 -3.198 -1.469", "H 3.540 -0.932 -0.909", "H 1.490 -1.450 -3.940", "H -0.748 -3.869 -3.036", "H -2.121 -1.939 -3.394", "H -0.379 1.317 -3.764", "H 1.704 1.716 -2.834", "H -0.576 2.880 2.730", "H -0.137 3.590 0.001", "H -1.248 2.576 0.604", "H 0.706 2.836 3.628", "H -0.448 2.215 -1.033", "H 0.834 4.143 1.746", "H 1.036 5.374 0.809"]}, "notes_on_the_results": {"doubts": ["The highest point of the climb is held point 2, and no saddle, so the barrier is only a rough one."]}, "run_times": ["search by a learned potential (OrbMol-v2) plus a model of solvation (35 atoms): 1,000 s on 32 vCPUs (AMD EPYC).", "convergence of saddles, with the descents to their ends, by B3LYP-D4 in C-PCM water, in PySCF, 5 runs (35 atoms): 1,243 to 2,463 s each on 16 vCPUs (AMD EPYC, Intel Xeon).", "relaxation of the lowest candidates by B3LYP-D4 in C-PCM water, in PySCF, 7 runs (23 to 35 atoms): 75 to 1,285 s each on 16 vCPUs (AMD EPYC).", "vibrations by B3LYP-D4 in C-PCM water, in PySCF, 22 runs (23 to 35 atoms): 450 to 1,632 s each on 32 vCPUs (AMD EPYC, Intel Xeon).", "search by a learned potential (OrbMol-v2) plus a model of solvation, 3 runs (12 to 25 atoms): 33 to 357 s each on 16 vCPUs (AMD EPYC).", "relaxation of the lowest candidates by B3LYP-D4 in C-PCM water, in PySCF, 2 runs (2 to 12 atoms): 12 to 105 s each on 4 vCPUs (AMD EPYC).", "vibrations by B3LYP-D4 in C-PCM water, in PySCF, 2 runs (2 to 12 atoms): 7 to 189 s each on 4 vCPUs (AMD EPYC).", "search by a learned potential (OrbMol-v2) plus a model of solvation (2 atoms): 11 s on 4 vCPUs (AMD EPYC).", "def2-TZVPD single points in PySCF, in four functionals in SMD water, and in ωB97M-V also in C-PCM and a vacuum, 11 runs (25 to 35 atoms): 422 to 1,661 s each on 8 vCPUs (AMD EPYC, Intel Xeon).", "def2-TZVPD single points in PySCF, in four functionals in SMD water, and in ωB97M-V also in C-PCM and a vacuum, 3 runs (2 to 23 atoms): 11 to 655 s each on 4 vCPUs (AMD EPYC, Intel Xeon)."]}